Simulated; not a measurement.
{"formula": "BiTeCl", "space_group": "P6_3mc", "property": "relaxed structure and ground state", "method": {"name": "LAK", "program": "VASP 6.6.1", "in_general": "The crystal is relaxed with density functional theory in VASP, a plane-wave PAW code, using LAK, a meta-GGA functional, with spin. DFT starts from a learned potential's guess (PET-MAD or PET-OMat) where that lies near the starting structure, and from the starting structure too where the guess goes far. A few collinear magnetic orders are tried wherever a moment survives, and the relaxation keeps the starting symmetry unless such an order lowers it. All this is at 0 K, for perfectly ordered crystals, without zero-point energy, spin–orbit coupling, a Hubbard U or long-range dispersion forces. VASP gives the energies, forces and stresses, and our own optimiser moves the atoms and the cell, with the stress corrected for the finite cutoff.", "caveats": ["Spin–orbit coupling, which is left out, may narrow or close this gap. In our tests on 266 insulators with bismuth, pooled over methods from PBE and r²SCAN to hybrids and G₀W₀, it took 0.45 eV off the gap in the median, and up to 1.7."]}, "values": {"volume_Å3_per_atom": 35.52, "density_g_per_cm3": 5.8, "formation_energy_eV_per_atom": -0.711, "band_gap_eV": 1.47, "least_direct_gap_eV": 1.5, "magnetic_order": "none"}, "structure": {"cell": {"a": 4.396, "c": 12.733}, "sites": [["Bi", "2b", "1/3", "2/3", 0], ["Te", "2b", "1/3", "2/3", 0.3641], ["Cl", "2a", 0, 0, 0.1342]], "relaxed_in": "LAK", "starting_structure": "a calculated one from the Materials Project", "before_relaxation": {"space_group": "P6_3mc", "cell": {"a": 4.284, "c": 13.09}, "sites": [["Bi", "2b", "1/3", "2/3", 0], ["Te", "2b", "1/3", "2/3", 0.3668], ["Cl", "2a", 0, 0, 0.126]]}}, "notes_on_the_results": {"notes": ["Relaxed BiTeCl: space group P6_3mc, 6 atoms in the primitive cell, 35.52 Å³ per atom, 5.80 g/cm³", "Neighbours: Bi has 3 Cl at 3.06 Å and 3 Te at 3.07 Å. Te has 3 Bi at 3.07 Å. Cl has 3 Bi at 3.06 Å.", "The strongest bonds, judged by their lengths, form layers, and the shortest contact between those is Te–Cl at 3.87 Å.", "Formation energy: −0.711 eV per atom, from rhombohedral Bi (space group R-3m), trigonal Te (space group P3_121) and Cl₂ molecules.", "Magnetism: no moments survive from a start with parallel spins.", "Band gap (LAK): 1.47 eV, indirect, from a point near k = (0.05, 0.02, 0) to Γ. At their nearest, the two edges' k-points lie 0.10 Å⁻¹ apart. The least direct gap is 1.50 eV, at Γ. Spin–orbit coupling, which is left out, may narrow or close this gap. In our tests on 266 insulators with bismuth, pooled over methods from PBE and r²SCAN to hybrids and G₀W₀, it took 0.45 eV off the gap in the median, and up to 1.7. Here k is in the reciprocal axes of the conventional cell."]}, "run_times": {"this_calculation": ["VASP, LAK single point (6 atoms, 50 k-points, spin-polarised, light settings): 2.5 min on 4 vCPUs (AMD EPYC).", "The learned potential PET-OMat, finite-difference Hessian to precondition DFT's relaxation, 2 runs (6 atoms): 7 to 9 s each on 4 vCPUs (AMD EPYC).", "VASP, LAK relaxation, 2 runs (6 atoms): 6.8 min (147 k-points, 3 steps) and 7.3 min (50 k-points, 4 steps) on 4 vCPUs (AMD EPYC).", "VASP, LAK single point with band energies, 3 runs (6 atoms, 54 k-points): from 3.6 min (bands at 14 k-points) to 8.6 min (bands at 79 k-points) on 4 vCPUs (AMD EPYC), summing to 16 min.", "Together these used 2.2 vCPU-hours."]}}